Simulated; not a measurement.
{"formula": "CsRbSnTe3", "space_group": "P-1", "property": "Bader charges", "method": {"name": "r²SCAN+rVV10, with Bader's analysis of the density", "program": "our DFT code", "known_error": "In our tests on over 100 crystals, our DFT code's and VASP's mean charges of an element differed by 0.01 e in the median, and by about 0.3 e at most, in perchlorates, where our DFT code's match a calculation with all the electrons."}, "notes": ["Sites are numbered by element in the order of the structure's list, and are given only where an element's atoms differ by 0.05 e or more.", "A Bader charge is not an oxidation state: in a salt it's usually smaller, and in an alloy it also counts how the atoms share the space.", "Our own script averages the atoms' charges, and gives any maximum of the density on a bond between two like atoms of a non-metal or metalloid to those atoms.", "The values leave out spin–orbit coupling.", "The remaining notes are on the crystal's structure and ground state.", "The gap in r²SCAN+rVV10 is typically 20 to 30% too narrow, by our tests.", "With spin–orbit coupling a gap in r²SCAN+rVV10 is usually too narrow, so it needn't be nearer the real one than the gap without."], "values": {"mean_charges_e": {"Cs": 0.78, "Rb": 0.8, "Sn": 0.8, "Te": -0.8}, "charges_of_unlike_sites_e": {"Te1": -0.85, "Te2": -0.67, "Te3": -0.87}, "mean_basin_volumes_Å3": {"Cs": 41.0, "Rb": 31.4, "Sn": 26.0, "Te": 56.3}}, "structure": {"cell": {"a": 7.667, "b": 8.375, "c": 9.651, "alpha": 74.46, "beta": 73.39, "gamma": 66.71}, "sites": [["Cs", "2i", 0.1367, 0.4753, 0.1803], ["Rb", "2i", 0.3967, 0.8002, 0.3865], ["Sn", "2i", 0.1437, 0.937, 0.809], ["Te", "2i", 0.1334, 0.1886, 0.5658], ["Te", "2i", 0.2335, 0.0418, 0.0308], ["Te", "2i", 0.3529, 0.5998, 0.7756]], "relaxed_in": "r²SCAN+rVV10", "starting_structure": "a calculated one from the Open Quantum Materials Database"}, "ground_state": {"method": "r²SCAN+rVV10", "program": "our DFT code", "energy_above_hull_meV_per_atom": 14, "magnetic_order": "none"}, "run_times": {"this_property": ["Our DFT code, r²SCAN+rVV10 single point with Bader charges (12 atoms, 80 k-points): 18 s on 16 vCPUs (AMD EPYC)."]}}